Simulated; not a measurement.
{"formula": "Ag2Se2O7", "space_group": "P2_1/c", "property": "band gap", "method": {"name": "HSE06, without phonons or spin–orbit coupling, but for the values that name the coupling", "program": "dft", "known_error": "In our tests on 80 compounds of Cu or Ag, HSE06 missed the measured gap by 0.35 eV on average, and was usually too narrow."}, "notes": ["Coordinates of k are in the reciprocal axes of the conventional cell."], "values": {"band_gap_eV": 1.98, "gap_type": "indirect", "valence_top_at": "zone-boundary point k = (0.5, 0, 0)", "conduction_bottom_at": "Γ", "least_direct_gap_eV": 2.26, "least_direct_gap_at": "Γ", "band_gap_with_spin_orbit_eV": 1.95}, "structure": {"cell": {"a": 4.989, "b": 11.479, "c": 5.821, "beta": 95.05}, "sites": [["Ag", "4e", 0.4029, 0.1489, 0.6126], ["Se", "4e", 0.1289, 0.6151, 0.3384], ["O", "2a", 0, 0, 0], ["O", "4e", 0.1354, 0.1902, 0.2546], ["O", "4e", 0.2762, 0.5491, 0.1354], ["O", "4e", 0.3373, 0.6837, 0.5229]], "relaxed_in": "r²SCAN", "starting_structure": "a calculated one from the Alexandria database"}, "ground_state": {"method": "r²SCAN", "program": "dft", "energy_above_hull_meV_per_atom": 57, "band_gap_eV": 0.74, "magnetic_order": "none"}, "notes_on_the_results": {"notes": ["The gap with spin–orbit coupling is HSE06's, less the 0.03 eV that the coupling takes from the gap in r²SCAN on this structure.", "The remaining notes are on the crystal's structure and ground state.", "Another structure of this formula, one built by analogy with a form of Ag₂S₂O₇, in space group P-1, lies 37 meV per atom below the crystal."]}, "run_times": {"this_property": ["HSE06 single point with band energies (22 atoms, 48 k-points, bands at 1 k-point): 46 s on 16 vCPUs (AMD EPYC).", "r²SCAN+SOC single point with band energies (22 atoms, 48 k-points, with a search for the band edges over many further k-points): 30 s on 16 vCPUs (Intel Xeon).", "Together these used 20 vCPU-minutes.", "Of these, the runs added for a study of the band edges with spin–orbit coupling (methods run: r²SCAN+SOC) used 8.0 vCPU-minutes.", "A calculation may also rest on runs that weren't added for it."]}}